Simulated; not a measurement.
{"formula": "Rb2NaTlAs2", "space_group": "Ibam", "property": "electric field gradients and quadrupole couplings", "method": {"name": "r²SCAN+rVV10", "program": "dft", "known_error": "In our tests on 74 crystals, 83 quadrupole couplings of various elements lay typically 10% from the measured ones, and within 25% four times in five, though small ones can be far off."}, "notes": ["The gradients are for atoms at rest. Vzz is the tensor's principal value of largest size. A coupling is the size of eQVzz/h, for the isotope's tabulated quadrupole moment Q (Stone, IAEA, INDC(NDS)-0833, 2021).", "Spin–orbit coupling is left out, which can move the gradients at and beside Tl. In our tests it moved some heavy elements' by next to nothing, and Bi's in Bi₂Se₃ by over half.", "We haven't compared a gradient at Tl with measurement, so the known error doesn't cover it.", "The remaining notes are on the crystal's structure and ground state.", "Without spin–orbit coupling, a narrow gap in r²SCAN+rVV10 of a compound of Sb, Te, Hg or Tl can be too wide as well as too narrow."], "structure": {"cell": {"a": 6.854, "b": 15.815, "c": 6.939}, "sites": [["Rb", "8j", 0.2404, 0.1732, 0], ["Na", "4a", 0, 0, 0.25], ["Tl", "4b", 0.5, 0, 0.25], ["As", "8j", 0.225, 0.4006, 0]], "relaxed_in": "r²SCAN+rVV10", "starting_structure": "a calculated one from the Open Quantum Materials Database"}, "values": {"sites": {"Rb": {"Vzz_1e21_V_per_m2": -2.54, "asymmetry": 0.22, "isotope": "87Rb", "quadrupole_coupling_size_MHz": 8.21, "highest_NQR_line_MHz": 4.14}, "Na": {"Vzz_1e21_V_per_m2": 0.68, "asymmetry": 0.34, "isotope": "23Na", "quadrupole_coupling_size_MHz": 1.71, "highest_NQR_line_MHz": 0.87}, "Tl": {"Vzz_1e21_V_per_m2": 3.92, "asymmetry": 0.39}, "As": {"Vzz_1e21_V_per_m2": -19.4, "asymmetry": 0.02, "Vzz_axis": "at 88° to its shortest bond (to Tl)", "isotope": "75As", "quadrupole_coupling_size_MHz": 146, "highest_NQR_line_MHz": 73.1}}}, "ground_state": {"method": "r²SCAN+rVV10", "program": "dft", "energy_above_hull_meV_per_atom": 0, "magnetic_order": "none"}, "notes_on_the_results": {"notes": ["Among the atoms of As, Vzz lies along 2 different directions.", "By Löwdin's projections, As's p orbital along the axis of Vzz holds 1.67 electrons, and the two across it 1.28 each on average. These counts move charge from anions to cations, so they compare only between sites with like neighbours, and to about 0.03 electron. In our tests such counts followed large changes of a gradient, but not always those of about 10%."]}, "run_times": {"this_property": ["r²SCAN+rVV10 single point with electric field gradients (12 atoms, 120 k-points): 39 s on 4 vCPUs (Intel Xeon).", "r²SCAN+rVV10 single point (12 atoms, 120 k-points): 58 s on 4 vCPUs (Intel Xeon).", "Together these used 6.5 vCPU-minutes."]}}